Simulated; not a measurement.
{"formula": "Ga3AlN4", "space_group": "P-43m", "property": "Pockels effect", "method": {"name": "r²SCAN perturbation theory for χ⁽²⁾, the Raman tensors, the Born charges and the vibrations at Γ, in a clamped cell at 0 K and at low optical frequency", "program": "The DFT code for the response and the vibrations for the crystal's structure, with our own scripts for combining those by Veithen, Gonze and Ghosez's formula", "known_error": "In our tests on ten bulk crystals with gaps over 1.5 eV in r²SCAN, a main entry was typically 16% from the measured one and 0.6 to 1.3 times it, but three or four times off against films of AlN and GaN, and other entries were rougher."}, "notes": ["r is in Voigt's notation, with x, y and z along a, b and c. Symmetry gives the entries that aren't listed, and all change sign in the inverted crystal.", "Each largest value is over all polarisations of the light and directions of the field. The field's sense, which isn't given, is the one that makes r positive, and its parts' signs follow that.", "A field E changes the refractive index n by −n³rE/2.", "A direction in square brackets is a lattice vector's.", "The remaining notes are on the crystal's structure and ground state.", "The gap in r²SCAN is typically 20 to 30% too narrow, by our tests."], "values": {"largest_r_pm_per_V": 0.17, "largest_n3r_pm_per_V": 2.02, "largest_n3r_over_the_permittivity_along_the_field_pm_per_V": 0.21, "of_the_largest_r": {"light_polarised": "along [111]", "field": "along [111]", "electrons_part_pm_per_V": -0.62, "ions_part_pm_per_V": 0.8, "clamped_permittivity_along_the_field": 9.4, "vibrations_that_give_most": [{"frequency_cm-1": 571, "part_pm_per_V": 0.77, "kinetic_energy": "82% on N"}]}, "r_pm_per_V": {"r41": 0.15}, "electrons_parts_pm_per_V": {"r41": -0.54}, "ions_parts_pm_per_V": {"r41": 0.69}, "refractive_index": 2.265}, "structure": {"cell": {"a": 4.466}, "sites": [["Ga", "3c", 0, 0.5, 0.5], ["Al", "1a", 0, 0, 0], ["N", "4e", 0.2447, 0.2447, 0.2447]], "relaxed_in": "r²SCAN", "starting_structure": "a calculated one from the Open Quantum Materials Database"}, "ground_state": {"method": "r²SCAN", "program": "dft", "energy_above_hull_meV_per_atom": 12, "magnetic_order": "none"}, "notes_on_the_results": {"notes": ["The electrons' response keeps r²SCAN's own gap, which is about 2.8 eV on its k-mesh, though a mesh can miss the band edges. The cell is clamped, as above its acoustic resonances, so the part that a piezoelectric strain adds is left out.", "The product n³r is largest for about the same light and field as r.", "The ratio of n³r to the clamped permittivity along the field is largest for about the same light and field as r.", "The largest r is a small remainder of larger parts that nearly cancel, so in proportion it's less sure than usual, and may depend much on the structure.", "The structure was relaxed with older ones.", "The remaining notes are on the crystal's structure and ground state.", "Another structure of this formula, one from the Materials Project in space group Pm, lies 8 meV per atom below the crystal."]}, "run_times": {"this_property": ["r²SCAN DFPT Γ-point phonons, permittivity and Born charges with their ground state (8 atoms, 256 k-points, further k-points of its own for the field's response): 75 s on 16 vCPUs (Intel Xeon).", "r²SCAN DFPT Raman tensors and χ⁽²⁾ with their ground state (8 atoms, 5×5×5 k-mesh, further k-points of its own for the field's response): 65 s on 16 vCPUs (Intel Xeon).", "Together these used 37 vCPU-minutes."]}}